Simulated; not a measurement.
{"formula": "Ba2ZnTeSe5", "space_group": "Cmc2_1", "property": "orbital make-up of the electronic states", "method": {"name": "r²SCAN+rVV10, with Löwdin's projections of the states", "program": "our DFT code", "known_error": "In our tests on 61 crystals, our DFT code and VASP agreed within 0.05 eV on a centre and 1 point on a share nine times in ten, but another choice of orbitals often changes a share by 10 to 60% of itself, and typically moves a centre by 0.1 eV, or by 0.3 for an early metal's d and 0.7 for a metal's p."}, "notes": ["Our DFT code projects the states on free atoms' orbitals, made orthogonal by Löwdin's method, and our own script averages over energy, so counts and shares are approximate.", "A shell's centre is the mean energy of the middle 80% of its filled states, over all its element's atoms, and its marks are the means around their 10% and 90% points. Its count includes its share of the bonds, so a formally empty shell has one too.", "In our tests against measurement (in arXiv:1505.05245 and arXiv:2007.11150), r²SCAN put the d states of Zn and Cd 1.6 to 3.2 eV too high.", "Energies are from the valence-band top, and states are counted down to −17 eV. A shell may have gaps between its marks, so its centre is a mean and needn't be a level. Weight in a distant band can pull a mark far out, and the centre too.", "The shares of the highest filled and the lowest empty state are means over any states that are degenerate with them. Those within 0.3 eV can differ, since a flatter band nearby can outweigh that state.", "The rest of the states lies in shells that aren't named, such as most elements' outer s, or in no orbital, as between the atoms. Most metals' empty p shells aren't projected on, so their neighbours' counts and shares take in part of that weight.", "The empty d shell of Ba is projected on for the shares, and not for the counts.", "The d shell of Ba is wide enough to take in part of the neighbours' states, so its weight in the filled states can be too high.", "These states are calculated without spin–orbit coupling, which would split Ba 5p, Se 4p and Te 5p, and could mix or swap the make-up of the band edges.", "The remaining notes are on the crystal's structure and ground state.", "The ground state's two gaps alone don't show whether spin–orbit coupling has inverted the bands.", "With spin–orbit coupling a gap in r²SCAN+rVV10 is usually too narrow, unless the bands are inverted, so it needn't be nearer the real one than the gap without."], "caution": "The crystal's structure or ground state is in some doubt; see the notes after the results.", "values": {"filled_shells": {"Ba 5p": {"electrons_per_atom": 6.0, "centre_eV": -12.38, "lower_mark_eV": -13.1, "upper_mark_eV": -11.4}, "Zn 3d": {"electrons_per_atom": 10.0, "centre_eV": -6.19, "lower_mark_eV": -6.3, "upper_mark_eV": -6.0}, "Te 5s": {"electrons_per_atom": 2.0, "centre_eV": -11.48, "lower_mark_eV": -14.5, "upper_mark_eV": -3.6}, "Te 5p": {"electrons_per_atom": 3.2, "centre_eV": null, "lower_mark_eV": null, "upper_mark_eV": -3.0}, "Se 4p": {"electrons_per_atom": 5.0, "centre_eV": -1.86, "lower_mark_eV": -4.6, "upper_mark_eV": -0.6}}, "shares_within_0.3_eV_of_the_valence_band_top_percent": {"Se 4p": 87, "Ba 5d": 4, "Te 5s": 3, "Zn 3d": 2, "Te 5p": 1, "the rest": 3}, "shares_within_0.3_eV_of_the_conduction_band_bottom_percent": {"Te 5p": 42, "Se 4p": 40, "Ba 5d": 6, "the rest": 11}, "shares_of_the_highest_filled_state_percent": {"Se 4p": 91, "Ba 5d": 3, "Zn 3d": 3, "the rest": 3}, "shares_of_the_lowest_empty_state_percent": {"Te 5p": 43, "Se 4p": 38, "Ba 5d": 7, "the rest": 11}}, "structure": {"cell": {"a": 4.24, "b": 18.954, "c": 12.879}, "sites": [["Ba", "4a", 0, 0.1035, 0], ["Ba", "4a", 0, 0.124, 0.3832], ["Zn", "4a", 0, 0.4386, 0.2388], ["Te", "4a", 0, 0.2163, 0.6692], ["Se", "4a", 0, 0.0591, 0.6394], ["Se", "4a", 0, 0.2759, 0.0237], ["Se", "4a", 0, 0.303, 0.3167], ["Se", "4a", 0, 0.355, 0.6891], ["Se", "4a", 0, 0.5003, 0.4005]], "relaxed_in": "r²SCAN+rVV10", "starting_structure": "a calculated one from the Alexandria database"}, "ground_state": {"method": "r²SCAN+rVV10", "program": "our DFT code", "energy_above_hull_meV_per_atom": 38, "magnetic_order": "none"}, "notes_on_the_results": {"notes": ["Part of Te 5p lies far down, among the s bands, which pull its lower mark down to −10.1 eV, and can pull its centre too, which comes out at −4.68 eV, so neither is given as a value.", "The highest energy at which Ba 5p holds most of the states is −11.55 eV, and the next band begins 0.30 eV above that.", "The remaining notes are on the crystal's structure and ground state.", "In r²SCAN+rVV10, a gap as narrow as this crystal's is often half the real one, or less."]}, "run_times": {"this_property": ["Our DFT code, r²SCAN+rVV10 single point with density of states, 2 runs (18 atoms, 147 k-points, 980-point k-mesh for the density of states): 3.9 to 4.0 min each on 16 vCPUs (AMD EPYC).", "Of these, the runs added for the analysis of the shells (methods run: r²SCAN+rVV10) used 62 vCPU-minutes.", "Of these, the runs added for the analysis of the band edges (methods run: r²SCAN+rVV10) used 64 vCPU-minutes.", "A calculation may also rest on runs that weren't added for it."]}}